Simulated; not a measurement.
{"formula": "CaMg11Rh", "space_group": "C2/m", "property": "plasma frequency and Fermi velocity", "method": {"name": "r²SCAN", "program": "The DFT code and BoltzTraP2 26.3.1", "known_error": "In our tests on 28 metals, its plasma frequencies missed the measured ones by 13% in the median and were mostly too high, most of all in the magnets Fe and FeSn, at 1.7 and 2.6 times the measured."}, "notes": ["BoltzTraP2 interpolated the bands from 13514 irreducible k-points. The sums over the Fermi surface are at 300 K, without spin–orbit coupling. The plasma frequency is Drude's, unscreened. All electrons are taken to have one mean free path λ, which isn't calculated. Correlations that make electrons heavier are left out."], "structure": {"cell": {"a": 5.734, "b": 14.284, "c": 7.675, "beta": 111.45}, "sites": [["Ca", "2a", 0, 0, 0], ["Mg", "2c", 0, 0, 0.5], ["Mg", "4e", 0.25, 0.25, 0], ["Mg", "8j", 0.0938, 0.3968, 0.224], ["Mg", "8j", 0.199, 0.1666, 0.3628], ["Rh", "2d", 0, 0.5, 0.5]], "relaxed_in": "r²SCAN", "starting_structure": "a calculated one from the Alexandria database"}, "values": {"plasma_frequency_eV": 4.31, "rms_fermi_velocity_1e5_m_per_s": 5.65, "resistivity_times_mean_free_path_1e-16_ohm_m2": 16.4, "lowest_plasma_frequency_eV": 4.02, "highest_plasma_frequency_eV": 4.53, "resistivity_times_mean_free_path_along_best_axis_1e-16_ohm_m2": 15.3, "resistivity_times_mean_free_path_along_worst_axis_1e-16_ohm_m2": 18.3}, "ground_state": {"method": "r²SCAN", "program": "dft", "energy_above_hull_meV_per_atom": 43, "magnetic_order": "none"}, "notes_on_the_results": {"notes": ["The plasma frequency is 4.53 eV at 8° from the normal to the ab plane, 4.36 at 8° from a and 4.02 along b, with a root mean square of 4.31. On their own k-mesh, these sums have 0.50 states per eV and atom at the Fermi level.", "The resistivity times λ is 15.3 × 10⁻¹⁶ Ω m² at 7° from the normal to the ab plane, 15.9 at 7° from a and 18.3 along b, with a harmonic mean of 16.4."]}, "run_times": {"this_property": ["r²SCAN single point with band energies, 20 runs (13 atoms, 192 k-points): from 12 s (bands at 97 k-points) to 52 s (bands at 1,689 k-points) on 16 vCPUs (AMD EPYC), summing to 12 min.", "BoltzTraP2, band interpolation and Boltzmann transport, 4 runs (13 atoms): from 7 s (8 bands, 97 irreducible k-points) to 20 s (9 bands, 1,646 irreducible k-points) on 4 vCPUs (AMD EPYC), summing to 44 s.", "BoltzTraP2, band interpolation and Boltzmann transport, 2 runs (13 atoms, 9 bands): 57 s (4,599 irreducible k-points) and 9.7 min (13,514 irreducible k-points) on 32 vCPUs.", "Together these used 9.0 vCPU-hours."]}}